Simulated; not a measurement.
{"material": "amorphous Si₈₂P₁₈ oxide", "family": "silicate glasses and oxynitrides", "design": {"base": "Si", "second": "P", "second_percent": 18, "third": null, "third_percent": 0, "fourth": null, "fourth_percent": 0, "nitrogen": 0}, "nominal_atomic_percent": {"O": 67.64, "P": 5.83, "Si": 26.54}, "method": "One cell of this glass, which learned potentials quenched from the melt and DFT then relaxed. One cell's values scatter about the glass's. Springs kept the hot anions from pairing. So fast a quench leaves more disorder than a real glass has, and the composition may really crystallise or unmix. VASP then calculated the cells in r²SCAN+rVV10 at one k-point, without spin. A cell counts as relaxed if no force is over 0.15 eV/Å. A learned potential proposes how the ions follow a strain or a field, and directions in which it slides are pinned. That can leave one cell's modulus a fifth too high. The moduli are Voigt's averages, an upper bound. Neighbours are counted within 1.32 times the cation's usual distance to its three nearest anions, and their means are over the cations. The mean bond length averages each kind of bond's median. The formation energy is from the elements' crystals and molecules, whose runs had their own cutoff and k-meshes, with no correction. The electrons' responses are plain r²SCAN's. The spectrum is of independent electrons on a finer mesh, with the empty bands raised by HSE06's shift. Tauc's line is fitted where α is 30,000 to 200,000 per cm, and no gap is given where it ends well below the cells' lowest transitions. The index is at 633 nm, from ε∞ in a finite field, with that spectrum's dispersion.", "check_against_measurements": {"summary": "Against measurements on dense films and bulk glasses of oxides and oxynitrides, this method's mean error, and its root-mean-square error in a change, were: density 1% low and 5% (45 cases); Young's modulus 18% low and 21% (29 cases); index 1% high and 3% (34 cases); dielectric constant κ 3% low and 37% (76 cases); Tauc gap 13% low and 23% (31 cases, and 1 with no value). Over amorphous materials of all sorts, they were 1% high and 2% for 50 bond lengths, and 1% high and 13% for 53 coordination numbers. No formation energy or thermal conductivity was compared.", "properties": {"density": {"bar": "met", "least_change_taken_as_resolved": "12%"}, "Young's modulus": {"bar": "missed, with an error in a change of 21% (23% among films), against a bar of 11% and 64% for predicting no change", "least_change_taken_as_resolved": "26%"}, "refractive index": {"bar": "missed, with an error in a change of 4.1% among films, against a bar of 3.5% and 19% for predicting no change", "least_change_taken_as_resolved": "7%"}, "dielectric constant κ": {"bar": "missed, with an error in a change of 37% (45% among films), against a bar of 15% and 90% for predicting no change", "least_change_taken_as_resolved": "57%"}, "Tauc gap": {"bar": "missed, with an error in a change of 23%, against a bar of 9% and 39% for predicting no change", "least_change_taken_as_resolved": "26%"}, "mean bond length": {"bar": "missed, with an error in a change of 2.7% among films, against a bar of 2% and 22% for predicting no change", "least_change_taken_as_resolved": "4%"}, "mean coordination number": {"bar": "missed, with an error in a change of 13% (15% among films), against a bar of 10% and 69% for predicting no change", "least_change_taken_as_resolved": "17%"}}}, "atoms_in_the_cell": {"O": 69, "P": 6, "Si": 27}, "density_g_per_cm3": 2.433, "youngs_modulus_gpa": 62.509, "mean_coordination": 4.0, "mean_bond_length_angstrom": 1.612, "formation_energy_ev_per_atom": -2.806, "static_dielectric_constant": 4.128, "refractive_index": 1.505, "tauc_gap_ev": 7.972, "bulk_modulus_gpa": 34.455, "shear_modulus_gpa": 26.097, "electronic_dielectric_constant": 2.241, "hse06_gap_between_levels_at_gamma_ev": 6.639, "failures": [], "structure_from_the_learned_potential": {"cubic_cell_side_angstrom": 11.209, "positions_angstrom": {"O": [[4.692, 8.279, 4.801], [9.45, 0.262, 2.846], [0.708, 11.167, 10.038], [9.878, 8.896, 2.45], [4.899, 5.626, 4.904], [2.396, 5.955, 0.793], [6.6, 8.073, 8.869], [6.842, 9.392, 6.673], [7.909, 5.453, 6.927], [9.599, 11.204, 0.322], [4.208, 10.713, 5.893], [2.657, 11.082, 8.117], [8.466, 9.704, 4.521], [9.741, 9.319, 9.192], [7.249, 1.53, 3.753], [0.779, 8.032, 8.881], [8.191, 6.048, 4.386], [1.274, 4.131, 5.681], [8.382, 3.789, 3.261], [10.537, 7.948, 11.185], [0.425, 7.757, 4.49], [8.918, 7.805, 6.261], [1.305, 6.549, 6.903], [9.48, 0.916, 8.935], [1.807, 2.139, 9.193], [0.606, 9.933, 1.09], [0.138, 5.381, 10.771], [3.29, 0.464, 10.602], [4.759, 1.366, 7.642], [4.666, 6.749, 2.534], [3.966, 2.976, 10.405], [1.008, 9.04, 6.616], [7.315, 3.436, 5.411], [3.075, 8.115, 7.767], [8.327, 5.552, 10.969], [4.989, 10.377, 3.349], [6.048, 3.715, 7.669], [9.232, 10.386, 6.93], [3.479, 3.68, 7.865], [0.106, 4.567, 8.086], [0.541, 1.301, 1.126], [10.297, 5.551, 5.86], [6.029, 6.535, 0.343], [9.737, 3.578, 9.76], [7.423, 2.316, 9.883], [7.291, 5.661, 2.142], [1.367, 3.649, 0.732], [3.187, 4.066, 3.726], [0.84, 5.266, 3.401], [2.68, 6.834, 4.071], [2.212, 4.74, 9.819], [2.451, 9.643, 4.372], [4.573, 3.014, 5.611], [6.443, 4.02, 0.491], [8.549, 2.929, 7.58], [0.944, 7.572, 2.03], [11.083, 10.251, 4.493], [5.086, 10.067, 8.308], [5.569, 1.541, 0.495], [6.713, 8.332, 2.524], [3.12, 1.923, 1.549], [7.184, 10.753, 1.622], [9.803, 5.752, 2.395], [9.898, 6.505, 9.042], [5.057, 9.061, 1.023], [7.431, 10.503, 8.834], [1.15, 2.694, 3.257], [8.073, 1.944, 1.14], [5.851, 3.637, 3.444]], "P": [[6.472, 9.374, 8.237], [8.563, 5.373, 3.031], [1.645, 7.94, 7.572], [1.589, 5.026, 0.029], [7.117, 5.435, 0.551], [7.188, 2.965, 3.948]], "Si": [[2.101, 0.559, 9.479], [10.486, 7.939, 9.579], [0.031, 0.008, 0.32], [8.366, 9.319, 6.069], [4.146, 11.077, 7.455], [5.597, 7.589, 1.54], [1.212, 6.826, 3.412], [4.268, 6.895, 4.094], [4.081, 9.77, 4.587], [7.461, 3.913, 6.947], [1.6, 4.031, 4.074], [6.876, 2.452, 0.184], [0.457, 5.182, 6.639], [10.471, 5.005, 9.431], [8.54, 0.434, 1.52], [4.614, 4.102, 4.434], [4.726, 2.915, 7.204], [6.016, 9.802, 2.192], [8.835, 2.408, 9.083], [9.042, 10.613, 8.528], [11.058, 8.531, 1.382], [8.856, 6.254, 5.891], [2.853, 3.366, 9.302], [0.999, 9.194, 4.978], [9.744, 10.062, 3.58], [3.992, 1.693, 0.193], [1.562, 2.372, 1.721]]}}, "structure_relaxed_by_dft": {"cubic_cell_side_angstrom": 11.182, "positions_angstrom": {"O": [[4.687, 8.242, 4.8], [9.447, 0.274, 2.827], [0.694, 11.104, 10.004], [9.842, 8.866, 2.453], [4.903, 5.582, 4.88], [2.4, 5.993, 0.767], [6.607, 8.061, 8.871], [6.817, 9.369, 6.669], [7.881, 5.466, 6.912], [9.556, 11.173, 0.303], [4.207, 10.675, 5.887], [2.637, 11.044, 8.087], [8.415, 9.706, 4.498], [9.727, 9.297, 9.149], [7.286, 1.521, 3.775], [0.795, 7.998, 8.872], [8.181, 6.04, 4.362], [1.277, 4.114, 5.669], [8.374, 3.786, 3.251], [10.513, 7.944, 11.162], [0.415, 7.719, 4.495], [8.915, 7.806, 6.229], [1.31, 6.53, 6.895], [9.469, 0.925, 8.915], [1.782, 2.125, 9.193], [0.595, 9.934, 1.121], [0.146, 5.374, 10.757], [3.28, 0.445, 10.569], [4.75, 1.353, 7.639], [4.651, 6.727, 2.523], [3.951, 2.957, 10.374], [0.985, 9.007, 6.617], [7.293, 3.463, 5.39], [3.075, 8.11, 7.729], [8.301, 5.539, 10.923], [4.976, 10.348, 3.347], [6.02, 3.707, 7.649], [9.2, 10.384, 6.902], [3.444, 3.655, 7.829], [0.113, 4.546, 8.079], [0.516, 1.337, 1.067], [10.273, 5.533, 5.852], [6.014, 6.523, 0.334], [9.712, 3.57, 9.756], [7.395, 2.308, 9.85], [7.282, 5.647, 2.125], [1.407, 3.679, 0.758], [3.178, 4.032, 3.696], [0.84, 5.241, 3.381], [2.674, 6.798, 4.081], [2.212, 4.735, 9.797], [2.44, 9.604, 4.374], [4.569, 2.975, 5.583], [6.416, 4.018, 0.481], [8.531, 2.94, 7.558], [0.955, 7.57, 2.038], [11.045, 10.22, 4.49], [5.076, 10.034, 8.309], [5.553, 1.528, 0.497], [6.699, 8.307, 2.507], [3.101, 1.895, 1.548], [7.164, 10.739, 1.626], [9.792, 5.739, 2.379], [9.871, 6.492, 9.017], [5.034, 9.051, 1.016], [7.415, 10.489, 8.818], [1.125, 2.667, 3.252], [8.054, 1.961, 1.141], [5.849, 3.59, 3.413]], "P": [[6.464, 9.354, 8.234], [8.553, 5.365, 3.013], [1.646, 7.916, 7.56], [1.6, 5.039, 0.03], [7.097, 5.425, 0.539], [7.191, 2.955, 3.943]], "Si": [[2.083, 0.539, 9.454], [10.467, 7.922, 9.557], [0.016, 0.012, 0.31], [8.335, 9.312, 6.047], [4.134, 11.036, 7.449], [5.57, 7.575, 1.524], [1.21, 6.801, 3.41], [4.264, 6.859, 4.088], [4.072, 9.734, 4.584], [7.435, 3.923, 6.933], [1.591, 4.003, 4.062], [6.851, 2.449, 0.179], [0.462, 5.163, 6.631], [10.443, 4.995, 9.421], [8.518, 0.448, 1.515], [4.609, 4.059, 4.401], [4.706, 2.896, 7.18], [6.001, 9.781, 2.186], [8.815, 2.411, 9.06], [9.027, 10.598, 8.505], [11.032, 8.519, 1.39], [8.839, 6.252, 5.873], [2.833, 3.354, 9.276], [0.985, 9.162, 4.979], [9.71, 10.045, 3.571], [3.977, 1.673, 0.193], [1.548, 2.37, 1.712]]}}, "run_times": ["melt and quench on the learned potential PET-MAD-S 1.6, 6 runs (102 atoms): 7,187 to 7,778 s each on 4 vCPUs (AMD EPYC).", "r²SCAN+rVV10 relaxation in VASP, 6 runs (102 atoms): 231 to 1,124 s each on 16 vCPUs (AMD EPYC, Intel Xeon).", "r²SCAN response to a field in VASP, 4 runs (102 atoms): 877 to 1,546 s each on 16 vCPUs (AMD EPYC, Intel Xeon).", "r²SCAN+rVV10 force constants in VASP, 4 runs (102 atoms): 403 to 863 s each on 16 vCPUs (AMD EPYC, Intel Xeon).", "r²SCAN+rVV10 elastic constants in VASP, 6 runs (102 atoms): 722 to 1,436 s each on 16 vCPUs (AMD EPYC, Intel Xeon).", "HSE06 levels in VASP, 4 runs (102 atoms): 115 to 156 s each on 16 vCPUs (AMD EPYC, Intel Xeon).", "r²SCAN optical spectrum in VASP, 4 runs (102 atoms): 301 to 840 s each on 16 vCPUs (AMD EPYC, Intel Xeon).", "r²SCAN response to a field in VASP (again, by damped steps, as the Born charges had missed their sum rule), 2 runs (102 atoms): 1,224 to 1,338 s each on 16 vCPUs (Intel Xeon)."]}